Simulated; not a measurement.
{"formula": "SrLaAuSi3", "space_group": "Fmmm", "property": "Mössbauer parameters", "of": {"nucleus": "197Au"}, "method": {"name": "r²SCAN", "program": "dft", "known_error": "Those of linear gold(I) were 11 to 38% too small, and those of square-planar gold(III) up to 1.9 mm/s off, most of all where the measured one is near zero."}, "notes": ["Spin–orbit coupling is left out, which can move the gradients at and beside Au. In our tests it moved some heavy elements' by next to nothing, and Bi's in Bi₂Se₃ by over half.", "The line was fitted to shifts from −1.47 to +2.45 mm/s, so one outside that range may be further off."], "values": {"sites": {"Au": {"isomer_shift_mm_per_s": null, "quadrupole_splitting_mm_per_s": 2.12, "Vzz_1e21_V_per_m2": 20.0, "asymmetry": 0.13, "Vzz_axis": "along b"}}}, "structure": {"cell": {"a": 8.369, "b": 9.162, "c": 14.414}, "sites": [["Sr", "8h", 0, 0.2484, 0], ["La", "8f", 0.25, 0.25, 0.25], ["Au", "8i", 0, 0, 0.3344], ["Si", "8i", 0, 0, 0.1651], ["Si", "16n", 0.2457, 0, 0.0831]], "relaxed_in": "r²SCAN", "starting_structure": "a calculated one from the Open Quantum Materials Database"}, "ground_state": {"method": "r²SCAN", "program": "dft", "energy_above_hull_meV_per_atom": 36, "magnetic_order": "none"}, "notes_on_the_results": {"notes": ["The parameters are for atoms at rest. Velocities are for the γ ray of 77.3 keV. The splitting has the sign of eQVzz, for the ground level's tabulated quadrupole moment Q of +547 mb (Stone, IAEA, INDC(NDS)-0833, 2021).", "At Au the isomer shift comes out as +4.07 mm/s.", "By Löwdin's projections in the DFT code, Au's d orbitals hold 9.53 electrons, and dxy + dx²−y² − (dxz + dyz)/2 − dz² is −0.07, with z along the axis of Vzz. These counts move charge from anions to cations, so they compare only between sites with like neighbours, and to about 0.03 electron. A positive imbalance makes Vzz more positive, but uneven p orbitals, which aren't counted, often outweigh it.", "The isomer shift is against a source in Pt, from the density at the nucleus by a straight line that is fitted to the measured shifts of 12 sites. It misses those by nearly a fifth of their range, so the shift isn't given as a value.", "The remaining notes are on the crystal's structure and ground state.", "Another structure of this formula, one from OQMD in space group Fmmm too but with its atoms arranged differently, lies 36 meV per atom below the crystal."]}, "run_times": {"this_property": ["r²SCAN single point with electric field gradients (12 atoms, 720 k-points): 58 s on 4 vCPUs (Intel Xeon).", "r²SCAN single point with electric field gradients on a coarser k-mesh as a check (12 atoms, 360 k-points): 65 s on 4 vCPUs (Intel Xeon).", "r²SCAN single point (12 atoms, 360 k-points): 8 s on 16 vCPUs (AMD EPYC).", "Together these used 10 vCPU-minutes."]}}